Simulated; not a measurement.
{"formula": "BaZn2GaAl", "space_group": "I4mm", "property": "plasma frequency and Fermi velocity", "method": {"name": "r²SCAN", "program": "The DFT code and BoltzTraP2 26.3.1", "known_error": "In our tests on 28 metals, its plasma frequencies missed the measured ones by 13% in the median and were mostly too high, most of all in the magnets Fe and FeSn, at 1.7 and 2.6 times the measured."}, "notes": ["BoltzTraP2 interpolated the bands from 399 irreducible k-points. The sums over the Fermi surface are at 300 K, without spin–orbit coupling. The plasma frequency is Drude's, unscreened. All electrons are taken to have one mean free path λ, which isn't calculated. Correlations that make electrons heavier are left out."], "structure": {"cell": {"a": 4.535, "c": 10.85}, "sites": [["Ba", "2a", 0, 0, 0], ["Zn", "4b", 0, 0.5, 0.2477], ["Ga", "2a", 0, 0, 0.6219], ["Al", "2a", 0, 0, 0.373]], "relaxed_in": "r²SCAN", "starting_structure": "a calculated one from the Open Quantum Materials Database"}, "values": {"plasma_frequency_eV": 5.41, "rms_fermi_velocity_1e5_m_per_s": 7.74, "resistivity_times_mean_free_path_1e-16_ohm_m2": 13.6, "lowest_plasma_frequency_eV": 5.38, "highest_plasma_frequency_eV": 5.45, "resistivity_times_mean_free_path_along_best_axis_1e-16_ohm_m2": 13.2, "resistivity_times_mean_free_path_along_worst_axis_1e-16_ohm_m2": 14.4}, "ground_state": {"method": "r²SCAN", "program": "dft", "energy_above_hull_meV_per_atom": 53, "magnetic_order": "none"}, "notes_on_the_results": {"notes": ["The plasma frequency is 5.38 eV in the ab plane and 5.45 along c, with a root mean square of 5.41. On their own k-mesh, these sums have 0.42 states per eV and atom at the Fermi level.", "The resistivity times λ is 13.2 × 10⁻¹⁶ Ω m² in the ab plane and 14.4 along c, with a harmonic mean of 13.6."]}, "run_times": {"this_property": ["r²SCAN single point with band energies, 4 runs (5 atoms, 400 k-points): from 14 s (bands at 66 k-points) to 25 s (bands at 320 k-points) on 4 vCPUs (AMD EPYC), summing to 80 s.", "r²SCAN single point with band energies (5 atoms, 400 k-points, bands at 399 k-points): 7 s on 16 vCPUs (AMD EPYC).", "BoltzTraP2, band interpolation and Boltzmann transport, 3 runs (5 atoms, 3 bands): from 6 s (66 irreducible k-points) to 6 s (399 irreducible k-points) on 4 vCPUs (AMD EPYC), summing to 18 s.", "Together these used 8.4 vCPU-minutes."]}}